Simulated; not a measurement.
{"formula": "Ca2Pd4GaAl3", "space_group": "P-4m2", "property": "orbital make-up of the electronic states", "method": {"name": "r²SCAN, with Löwdin's projections of the states", "program": "our DFT code", "known_error": "In our tests on 61 crystals, our DFT code and VASP agreed within 0.05 eV on a centre and 1 point on a share nine times in ten, but another choice of orbitals often changes a share by 10 to 60% of itself, and typically moves a centre by 0.1 eV, or by 0.3 for an early metal's d and 0.7 for a metal's p."}, "notes": ["Our DFT code projects the states on free atoms' orbitals, made orthogonal by Löwdin's method, and our own script averages over energy, so counts and shares are approximate.", "A shell's centre is the mean energy of the middle 80% of its filled states, over all its element's atoms, and its marks are the means around their 10% and 90% points. Its count includes its share of the bonds, so a formally empty shell has one too.", "Energies are from the Fermi level, and states are counted down to −12 eV, or −17 for Ga 4s, Ga 4p and Al 3p. A shell may have gaps between its marks, so its centre is a mean and needn't be a level. Weight in a distant band can pull a mark far out, and the centre too.", "Densities of states are of both spins, and are converged to about 5%, except beside narrow peaks and in dips. Those at the Fermi level are averaged over about 0.1 eV, so beside a steep edge they take in its tail.", "The rest of the states lies in shells that aren't named, such as most elements' outer s, or in no orbital, as between the atoms. Most metals' empty p shells aren't projected on, so their neighbours' counts and shares take in part of that weight.", "The empty d shell of Ca is projected on for the shares, and not for the counts.", "The d shell of Ca is wide enough to take in part of the neighbours' states, so its weight at the Fermi level can be too high."], "values": {"filled_shells": {"Pd 4d": {"electrons_per_atom": 9.4, "centre_eV": -3.73, "lower_mark_eV": -5.0, "upper_mark_eV": -2.6}, "Ga 4s": {"electrons_per_atom": 1.3, "centre_eV": -6.57, "lower_mark_eV": -8.6, "upper_mark_eV": -1.6}, "Ga 4p": {"electrons_per_atom": 2.3, "centre_eV": -2.99, "lower_mark_eV": -6.2, "upper_mark_eV": -0.4}, "Al 3p": {"electrons_per_atom": 2.3, "centre_eV": -2.85, "lower_mark_eV": -5.7, "upper_mark_eV": -0.4}}, "states_at_the_fermi_level_per_eV_per_atom": 0.43, "mean_states_per_eV_per_atom_in_ranges_from_the_fermi_level": {"−1.5 to 0 eV": 0.37, "−0.3 to 0 eV": 0.45, "0 to 0.3 eV": 0.45, "0 to 1.5 eV": 0.44}, "shares_at_the_fermi_level_percent": {"Al 3p": 34, "Pd 4d": 19, "Ca 3d": 17, "Ga 4p": 12, "Ga 4s": 1, "the rest": 16}, "states_at_the_fermi_level_per_eV_per_atom_of_its_element": {"Ca 3d": 0.38, "Pd 4d": 0.21, "Ga 4s": 0.048, "Ga 4p": 0.54, "Al 3p": 0.49}}, "structure": {"cell": {"a": 4.385, "c": 9.826}, "sites": [["Ca", "2g", 0, 0.5, 0.2464], ["Pd", "1a", 0, 0, 0], ["Pd", "1b", 0.5, 0.5, 0], ["Pd", "2g", 0, 0.5, 0.6295], ["Ga", "1c", 0.5, 0.5, 0.5], ["Al", "1d", 0, 0, 0.5], ["Al", "2g", 0, 0.5, 0.8792]], "relaxed_in": "r²SCAN", "starting_structure": "a calculated one from the Alexandria database"}, "ground_state": {"method": "r²SCAN", "program": "our DFT code", "energy_above_hull_meV_per_atom": 50, "magnetic_order": "none"}, "notes_on_the_results": {"notes": ["Within 1.5 eV of the Fermi level the density of states, per eV and atom and averaged over about 0.1 eV, is highest (0.50) at +0.45 eV. Within 1.5 eV of the Fermi level it is lowest (0.25) at −1.15 eV."]}, "run_times": {"this_property": ["Our DFT code, r²SCAN single point with density of states, 2 runs (10 atoms, 256 k-points, 1,575-point k-mesh for the density of states): 24 s each on 16 vCPUs (AMD EPYC).", "Of these, the runs added for the analysis of the shells (methods run: r²SCAN) used 6.4 vCPU-minutes.", "Of these, the runs added for the analysis of the Fermi level (methods run: r²SCAN) used 6.4 vCPU-minutes.", "A calculation may also rest on runs that weren't added for it."]}}